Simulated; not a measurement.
{"formula": "SnO2", "space_group": "P4_2/mnm", "property": "elastic stiffness", "method": {"name": "r²SCAN, from the stresses under strains of about 1% with the atoms relaxed, at 0 K", "program": "dft", "known_error": "In our tests of r²SCAN on semiconductors and insulators without moments, the bulk modulus was typically 6% from the measured one (167 crystals), and the shear modulus 4%, mostly too high (57)."}, "notes": ["The constants are the independent ones, in Voigt's notation, with x along a and y in the plane of a and b.", "The first three moduli are a polycrystal's, as Hill's means of Reuss's and Voigt's bounds, and they give the sound speeds and the Debye temperature. The hydrostatic bulk modulus is a single crystal's, in the limit of zero pressure. The minimum conductivity is Cahill's estimate of what vibrations alone would carry in the same solid fully disordered, at high temperature, and isn't the crystal's.", "An elastically stable crystal can still have unstable vibrations.", "The values leave out spin–orbit coupling.", "The remaining notes are on the crystal's structure and ground state.", "The gap of an oxide of Zn, Cd, In or tetravalent Sn in r²SCAN is often half the real one."], "values": {"bulk_modulus_GPa": 207, "shear_modulus_GPa": 98.4, "young_modulus_GPa": 255, "poisson_ratio": 0.3, "elastically_stable": true, "elastic_constants_GPa": {"C11": 254, "C12": 174, "C13": 152, "C33": 438, "C44": 99.6, "C66": 205}, "density_g_per_cm3": 6.9, "hydrostatic_bulk_modulus_GPa": 203, "bulk_modulus_bounds_GPa": [203, 212], "shear_modulus_bounds_GPa": [84.8, 112], "universal_anisotropy_index": 1.6, "bulk_over_shear_modulus": 2.11, "young_moduli_along_x_y_z_GPa": [128, 128, 330], "linear_compressibilities_along_x_y_z_per_TPa": [2.02, 2.02, 0.88], "longitudinal_sound_speed_km_per_s": 7.01, "transverse_sound_speed_km_per_s": 3.78, "mean_sound_speed_km_per_s": 4.22, "debye_temperature_K": 547, "minimum_lattice_thermal_conductivity_W_per_m_K": 1.5}, "measured": ["The measured bulk modulus is 203 GPa, at a pressure of 0.1 GPa (quoted by Casali et al., Journal of Physics: Condensed Matter, 2013).", "The measured isotropic shear modulus is 101 GPa (quoted by Casali et al., Journal of Physics: Condensed Matter, 2013).", "The measured isotropic Young's modulus is 262 GPa (quoted by Casali et al., Journal of Physics: Condensed Matter, 2013).", "The measured isotropic Poisson's ratio is 0.29 (quoted by Casali et al., Journal of Physics: Condensed Matter, 2013).", "The measured hardness is 12.8 GPa, a mean Vickers hardness, under 0.98 N, by microindentation, on polished sections of the mineral (Young, thesis, 1961).", "The measured longitudinal speed of sound is 7.05 km/s (quoted by Casali et al., Journal of Physics: Condensed Matter, 2013).", "The measured transverse speed of sound is 3.81 km/s (quoted by Casali et al., Journal of Physics: Condensed Matter, 2013).", "The measured Debye temperature is 555 K, from the elastic constants (quoted by Casali et al., Journal of Physics: Condensed Matter, 2013).", "The measured elastic constants are C₁₁ = 262 GPa, C₁₂ = 177 GPa, C₁₃ = 156 GPa, C₃₃ = 449 GPa, C₄₄ = 103 GPa and C₆₆ = 207 GPa (quoted by Casali et al., Journal of Physics: Condensed Matter, 2013).", "Crystals usually soften as they warm, so a modulus that is measured at room temperature tends to lie below the true one at 0 K.", "A hardness depends on the load, and on the sample's defects and grain size.", "Measured: C11 261.7 GPa (cassiterite (rutile structure), 298 K).", "Measured: C11 261.7 GPa (single crystal).", "Measured: C12 177.2 GPa (single crystal).", "Measured: C13 155.5 GPa (single crystal).", "Measured: C13 155.5 GPa (cassiterite (rutile structure), 298 K).", "Measured: C33 449.6 GPa (cassiterite (rutile structure), 298 K).", "Measured: C33 449.6 GPa (single crystal).", "Measured: C44 103.1 GPa (cassiterite (rutile structure), 298 K).", "Measured: C44 103.1 GPa (single crystal, 300 K).", "Measured: C66 207.4 GPa (cassiterite (rutile structure), 298 K).", "Measured: C66 207.4 GPa (single crystal).", "Measured: Debye temperature 570 K.", "Measured: Debye temperature 563 K (rutile).", "Measured: Poisson's ratio 0.291 (polycrystal, 293 K).", "Measured: Poisson's ratio 0.29 (298 K).", "Measured: Young's modulus 263 GPa (298 K).", "Measured: bulk modulus 205 GPa.", "Measured: bulk modulus 218 GPa (cassiterite, isothermal).", "Measured: bulk modulus 218 GPa (rutile, K' fixed at 7).", "Measured: density 6.99 g/cm³.", "Measured: density 6.95 g/cm³ (cassiterite, single crystal).", "Measured: density 6.95 g/cm³ (298 K).", "Measured: longitudinal speed of sound 6.91 km/s (rutile, polycrystal).", "Measured: longitudinal speed of sound 7.046 km/s (single crystal, Voigt-Reuss-Hill average of ultrasonic elastic constants).", "Measured: mean speed of sound 4.184 km/s (polycrystal, ultrasonic).", "Measured: shear modulus 101.8 GPa (rutile).", "Measured: shear modulus 101.8 GPa (cassiterite (rutile structure), 298 K, isotropic average).", "Measured: transverse speed of sound 3.84 km/s (rutile).", "Measured: transverse speed of sound 3.75 km/s (polycrystal, ultrasonic).", "Measured: transverse speed of sound 3.809 km/s (single crystal, Voigt-Reuss-Hill average of ultrasonic elastic constants)."], "structure": {"cell": {"a": 4.76, "c": 3.201}, "sites": [["Sn", "2a", 0, 0, 0], ["O", "4f", 0.3059, 0.3059, 0]], "relaxed_in": "r²SCAN", "starting_structure": "a measured one from the Crystallography Open Database"}, "ground_state": {"method": "r²SCAN", "program": "dft", "energy_above_hull_meV_per_atom": 0, "magnetic_order": "none"}, "run_times": {"this_property": ["r²SCAN relaxation in a fixed cell for the elastic constants, 4 runs (6 atoms, 250 k-points): from 11 s to 28 s (both of those: 3 steps) on 4 vCPUs (Intel Xeon), summing to 72 s."]}}